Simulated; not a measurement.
{"formula": "ScAgSb2", "space_group": "P4/nmm", "property": "Bader charges", "method": {"name": "r²SCAN, with Bader's analysis of the density", "program": "our DFT code", "known_error": "In our tests on over 100 crystals, our DFT code's and VASP's mean charges of an element differed by 0.01 e in the median, and by about 0.3 e at most, in perchlorates, where our DFT code's match a calculation with all the electrons."}, "notes": ["Sites are numbered by element in the order of the structure's list, and are given only where an element's atoms differ by 0.05 e or more.", "A Bader charge is not an oxidation state: in a salt it's usually smaller, and in an alloy it also counts how the atoms share the space.", "Our own script averages the atoms' charges, and gives any maximum of the density on a bond between two like atoms of a non-metal or metalloid to those atoms.", "Electrons between the atoms, as in an electride, count as an atom's unless the density has a maximum there.", "The values leave out spin–orbit coupling."], "structure": {"origin_choice": 2, "cell": {"a": 4.181, "c": 10.442}, "sites": [["Sc", "2c", 0.25, 0.25, 0.2723], ["Ag", "2a", 0.75, 0.25, 0], ["Sb", "2b", 0.75, 0.25, 0.5], ["Sb", "2c", 0.25, 0.25, 0.8089]], "relaxed_in": "r²SCAN", "starting_structure": "a calculated one from the Alexandria database"}, "values": {"mean_charges_e": {"Sc": 1.55, "Ag": -0.13, "Sb": -0.71}, "charges_of_unlike_sites_e": {"Sb1": -0.54, "Sb2": -0.89}, "mean_basin_volumes_Å3": {"Sc": 12.8, "Ag": 19.9, "Sb": 29.3}}, "ground_state": {"method": "r²SCAN", "program": "our DFT code", "energy_above_hull_meV_per_atom": 62, "magnetic_order": "none"}, "run_times": {"this_property": ["Our DFT code, r²SCAN single point with Bader charges (8 atoms, 486 k-points): 21 s on 4 vCPUs (AMD EPYC)."]}}